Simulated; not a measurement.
{"formula": "TiRh5Al4", "space_group": "P4/mmm", "property": "optical response and colour of a metal", "method": {"name": "r²SCAN", "program": "dft", "known_error": "In our tests on 21 metals, its reflectance near 633 nm missed the measured one by 4 percentage points in the median, but by 19 to 28 in copper, TiN and AuAl₂, and in an earlier test by 38 in VN."}, "notes": ["The spectrum is that of independent particles, without local fields or spin–orbit coupling. The free electrons' damping isn't calculated, but taken as 0.1 eV. The transitions between bands are smeared by 0.1 eV, and their lifetimes, which would smooth peaks and dips, are left out.", "A reflectance is a flat surface's at normal incidence, and the colour is that of its mirror reflection in daylight. They and ε are means over polarisations. The film is free-standing and has that mean ε, and the sunlight is AM1.5G. The sphere is far smaller than the wavelength, and a value for a range is a mean over photon energy.", "The lowest plasmon is taken as the first energy at which ε₁ rises through zero with an ε₂ under 2, or under 5 if that zero is sharp. The strongest peak of energy loss can lie far higher. Over 8 eV ε₁ often grazes zero, so the plasmon can be many eV wide, and another zero could have counted. Its energy hasn't been tested against measurement."], "values": {"unscreened_plasma_energy_of_free_electrons_eV": 4.15, "least_unscreened_plasma_energy_over_polarisations_eV": 4.02, "polarisation_of_plasmon_and_onset": "none, as they are those of the mean ε", "lowest_plasmon_eV": 19.59, "interband_onset_eV": null, "reflectance_percent": {"450 nm": 45, "550 nm": 47, "633 nm": 50, "650 nm": 51}, "permittivity_at_633_nm": {"ε1": 2.0, "ε2": 17}, "interband_ε2": {"0.5 eV": 49, "0.75 eV": 37, "1 eV": 41, "1.25 eV": 22, "1.5 eV": 20, "2 eV": 17, "3 eV": 14, "5 eV": 6.6}, "colour_CIELAB": {"L*": 74, "a*": 1, "b*": 3, "C*": 3}, "sunlight_absorbed_by_an_opaque_piece_percent": 45, "daylight_through_a_10_nm_film_percent": 28, "width_of_hyperbolic_range_eV": 0.0, "absorption_of_a_small_sphere_in_water_um2_per_um3": {"400 to 700 nm": 16, "700 to 1350 nm": 5.3}, "mean_interband_ε2_from_800_to_2500_nm": 32}, "structure": {"cell": {"a": 2.938, "c": 15.675}, "sites": [["Ti", "1a", 0, 0, 0], ["Rh", "1d", 0.5, 0.5, 0.5], ["Rh", "2h", 0.5, 0.5, 0.1115], ["Rh", "2h", 0.5, 0.5, 0.3079], ["Al", "2g", 0, 0, 0.2081], ["Al", "2g", 0, 0, 0.403]], "relaxed_in": "r²SCAN", "starting_structure": "a calculated one from the Alexandria database"}, "ground_state": {"method": "r²SCAN", "program": "dft", "energy_above_hull_meV_per_atom": 33, "magnetic_order": "none"}, "notes_on_the_results": {"notes": ["The free electrons' plasma energy is 4.15 eV (4.0 across c and 4.4 along c). The mean ε₁ first rises through zero at 1.60 eV, but with an ε₂ of 19 that is too damped to count as a plasmon. The lowest zero that is sharp, or has little loss, is the plasmon at 19.59 eV.", "Up to 8 eV, the mean ε₂ of the transitions between bands has a local peak of 7.3 at 6.6 eV. It is already over 1 at 0.3 eV, the lowest energy that is looked at, so no onset is given. A clear window, in which it stays under 1 just above the plasmon, is looked for only where the plasmon lies under 5 eV.", "At 633 nm, by axis, ε is 3.8 + 21i across c and −1.8 + 10i along c. Depending on the polarisation, it reflects 51% across c and 47% along c, a contrast of 5 points by the unrounded values.", "The absorption of a small sphere of it in water has no strong, clear peak between 0.5 and 5 eV, but rises to 72 μm² per μm³ by 5 eV. The sphere's plasmon needs ε₁ near −3.5 and a small ε₂.", "From 0.74 eV to 2.07 eV, ε₁ is negative for one polarisation and positive for another, and that is the widest of several such stretches. But to count as hyperbolic it has to be larger in size than ε₂ in both, and no such range is 0.05 eV wide. Within that stretch it comes nearest at 0.94 eV, where ε is 8.9 + 27i across c and −27 + 77i along c."]}, "run_times": {"this_property": ["r²SCAN single point with independent-particle optics (10 atoms, 484 k-points, 242-point k-mesh for the optics, 129 bands, k·p interpolation between the k-points): 1.7 min on 4 vCPUs (AMD EPYC)."]}}